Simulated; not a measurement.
{"formula": "MgB9N", "space_group": "R-3m", "property": "self-trapping of a carrier as a small polaron", "of": {"carrier": "hole"}, "method": {"name": "r²SCAN supercell at one k-point, searched from several distortions in PBEsol, with the carrier's self-interaction avoided by taking its energy from an orbital of the distorted, neutral cell and its forces from a run with a twentieth of it", "program": "VASP 6.6.1, with our DFT code for the permittivities", "known_error": "In 34 cases in oxides and halides, of which only three were free holes, it agreed with measurement on whether a carrier traps itself."}, "notes": ["A starting distortion around a single atom was calculated for B and N, and for no other element. A lower state may have been missed, since the starting structures covered two of the three sites of B.", "Only a few of the crystal's bonds and sites were distorted, so a trap elsewhere isn't ruled out.", "The remaining notes are on the crystal's structure and ground state.", "The gap in r²SCAN is typically 20 to 30% too narrow, by our tests."], "structure": {"cell": {"a": 5.478, "c": 19.987}, "sites": [["Mg", "6c", 0, 0, 0.1959], ["B", "18h", 0.1059, 0.8941, 0.5362], ["B", "18h", 0.1078, 0.8922, 0.0676], ["B", "18h", 0.1562, 0.8438, 0.6827], ["N", "6c", 0, 0, 0.3004]], "relaxed_in": "r²SCAN", "starting_structure": "a measured one from the Crystallography Open Database"}, "values": {"trapping_energy_eV": 0.0}, "ground_state": {"method": "r²SCAN", "program": "our DFT code", "energy_above_hull_meV_per_atom": 0, "magnetic_order": "none"}, "notes_on_the_results": {"notes": ["The supercell has 88 atoms, and its images lie 9.2 Å apart. In that cell, at one mean-value k-point, away from Γ, VASP relaxed seven starting distortions with PBEsol, in which none bound the hole, and then the likeliest of them with r²SCAN. In r²SCAN, at that k-point, the undistorted cell's highest filled orbital is 78% on B and 20% on N, counting only what lies within spheres about the atoms.", "No self-trapped hole was found. From the likeliest starting structure it spread too far to count as localised in both functionals, even when the forces that it exerts on the atoms were artificially increased. So the trapping energy is given as 0. A large polaron, wider than the cell, isn't ruled out."]}, "run_times": {"this_property": ["Our DFT code, r²SCAN single point (22 atoms, 108 k-points): 7 s on 4 vCPUs (Intel Xeon 6975P-C).", "Our DFT code, r²SCAN DFPT Γ-point phonons, permittivity and Born charges with their ground state (22 atoms, 108 k-points, 108-point k-mesh for the density and further k-points of its own for the field's response): 21 s on 16 vCPUs (AMD EPYC)."]}}